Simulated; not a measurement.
{"material": "amorphous Si₈₂Ca₁₈ oxide", "family": "silicate glasses and oxynitrides", "design": {"base": "Si", "second": "Ca", "second_percent": 18, "third": null, "third_percent": 0, "fourth": null, "fourth_percent": 0, "nitrogen": 0}, "nominal_atomic_percent": {"Ca": 6.38, "O": 64.54, "Si": 29.08}, "method": "One cell of this glass, which learned potentials quenched from the melt and DFT then relaxed. One cell's values scatter about the glass's. Springs kept the hot anions from pairing. So fast a quench leaves more disorder than a real glass has, and the composition may really crystallise or unmix. VASP then calculated the cells in r²SCAN+rVV10 at one k-point, without spin. A cell counts as relaxed if no force is over 0.15 eV/Å. A learned potential proposes how the ions follow a strain or a field, and directions in which it slides are pinned. That can leave one cell's modulus a fifth too high. The moduli are Voigt's averages, an upper bound. Neighbours are counted within 1.32 times the cation's usual distance to its three nearest anions, and their means are over the cations. The mean bond length averages each kind of bond's median. The formation energy is from the elements' crystals and molecules, whose runs had their own cutoff and k-meshes, with no correction. The electrons' responses are plain r²SCAN's. The spectrum is of independent electrons on a finer mesh, with the empty bands raised by HSE06's shift. Tauc's line is fitted where α is 30,000 to 200,000 per cm, and no gap is given where it ends well below the cells' lowest transitions. The index is at 633 nm, from ε∞ in a finite field, with that spectrum's dispersion.", "check_against_measurements": {"summary": "Against measurements on dense films and bulk glasses of oxides and oxynitrides, this method's mean error, and its root-mean-square error in a change, were: density 1% low and 5% (45 cases); Young's modulus 18% low and 21% (29 cases); index 1% high and 3% (34 cases); dielectric constant κ 3% low and 37% (76 cases); Tauc gap 13% low and 23% (31 cases, and 1 with no value). Over amorphous materials of all sorts, they were 1% high and 2% for 50 bond lengths, and 1% high and 13% for 53 coordination numbers. No formation energy or thermal conductivity was compared.", "properties": {"density": {"bar": "met", "least_change_taken_as_resolved": "12%"}, "Young's modulus": {"bar": "missed, with an error in a change of 21% (23% among films), against a bar of 11% and 64% for predicting no change", "least_change_taken_as_resolved": "26%"}, "refractive index": {"bar": "missed, with an error in a change of 4.1% among films, against a bar of 3.5% and 19% for predicting no change", "least_change_taken_as_resolved": "7%"}, "dielectric constant κ": {"bar": "missed, with an error in a change of 37% (45% among films), against a bar of 15% and 90% for predicting no change", "least_change_taken_as_resolved": "45%"}, "Tauc gap": {"bar": "missed, with an error in a change of 23%, against a bar of 9% and 39% for predicting no change", "least_change_taken_as_resolved": "26%"}, "mean bond length": {"bar": "missed, with an error in a change of 2.7% among films, against a bar of 2% and 22% for predicting no change", "least_change_taken_as_resolved": "4%"}, "mean coordination number": {"bar": "missed, with an error in a change of 13% (15% among films), against a bar of 10% and 69% for predicting no change", "least_change_taken_as_resolved": "17%"}}}, "atoms_in_the_cell": {"Ca": 6, "O": 64, "Si": 29}, "density_g_per_cm3": 2.271, "youngs_modulus_gpa": 70.765, "mean_coordination": 4.371, "mean_bond_length_angstrom": 1.788, "formation_energy_ev_per_atom": -3.055, "static_dielectric_constant": 4.567, "refractive_index": 1.486, "tauc_gap_ev": 7.4, "bulk_modulus_gpa": 42.865, "shear_modulus_gpa": 28.887, "electronic_dielectric_constant": 2.183, "hse06_gap_between_levels_at_gamma_ev": 6.451, "failures": [], "structure_from_the_learned_potential": {"cubic_cell_side_angstrom": 11.524, "positions_angstrom": {"Ca": [[4.184, 9.903, 9.551], [7.216, 6.62, 2.947], [6.592, 0.322, 7.995], [4.776, 4.383, 2.485], [5.027, 1.702, 10.906], [7.102, 3.314, 5.363]], "O": [[8.898, 10.517, 4.858], [7.347, 0.923, 6.048], [4.255, 3.613, 6.74], [0.891, 0.891, 9.611], [6.665, 4.055, 7.502], [6.037, 7.108, 6.871], [3.38, 0.287, 10.259], [4.327, 9.547, 2.887], [4.512, 8.662, 5.443], [1.808, 8.867, 8.965], [3.157, 3.858, 4.389], [8.659, 8.773, 2.82], [0.395, 7.771, 10.964], [11.4, 3.311, 6.738], [7.101, 5.559, 4.929], [10.445, 8.348, 4.798], [9.818, 9.815, 0.494], [8.415, 6.11, 7.171], [5.36, 2.061, 8.637], [7.919, 8.0, 5.198], [11.04, 5.93, 5.925], [0.102, 6.729, 1.83], [4.281, 11.194, 4.919], [8.831, 3.733, 0.114], [5.82, 0.178, 2.763], [10.795, 5.443, 11.181], [1.697, 1.116, 0.594], [11.026, 2.963, 10.429], [4.955, 6.867, 2.651], [6.023, 11.294, 10.218], [2.119, 5.224, 2.536], [7.28, 5.479, 9.38], [5.884, 2.705, 3.607], [1.661, 2.559, 2.66], [10.194, 1.587, 8.262], [8.84, 3.53, 6.918], [9.433, 4.45, 9.094], [0.801, 8.029, 6.651], [4.535, 8.464, 0.575], [1.152, 7.074, 4.216], [6.247, 3.773, 11.125], [1.474, 10.233, 11.081], [5.417, 6.285, 11.07], [3.402, 7.585, 7.496], [10.039, 0.543, 10.638], [1.897, 4.872, 6.471], [6.236, 8.729, 10.25], [2.514, 7.805, 2.103], [3.193, 0.406, 2.629], [8.123, 1.251, 3.6], [10.89, 9.76, 9.581], [2.59, 9.944, 6.651], [4.741, 4.578, 9.197], [7.043, 4.666, 1.925], [7.449, 10.043, 0.686], [4.087, 5.989, 5.536], [3.893, 2.585, 1.22], [5.002, 10.408, 7.446], [9.458, 7.447, 0.671], [7.057, 2.058, 1.3], [9.84, 1.425, 5.63], [7.159, 7.709, 0.983], [0.49, 4.142, 4.349], [8.366, 10.26, 9.756]], "Si": [[1.468, 6.734, 2.66], [2.101, 8.589, 7.388], [4.108, 8.129, 2.146], [7.394, 6.664, 6.051], [8.54, 0.585, 5.048], [8.156, 4.754, 8.078], [5.958, 5.079, 10.16], [1.878, 0.279, 10.758], [1.796, 3.913, 3.457], [0.059, 7.367, 5.377], [7.014, 10.15, 10.67], [9.981, 4.19, 10.584], [7.387, 3.598, 0.806], [4.405, 11.101, 3.291], [2.684, 1.676, 1.747], [10.936, 1.527, 9.712], [3.354, 4.587, 5.84], [8.99, 8.966, 4.418], [5.224, 3.519, 8.046], [5.885, 7.756, 0.005], [0.398, 4.57, 5.914], [8.579, 8.816, 1.136], [6.686, 1.555, 2.84], [4.539, 7.322, 6.334], [9.792, 10.478, 10.547], [4.152, 10.124, 6.122], [10.038, 2.449, 6.894], [0.728, 9.126, 10.175], [10.924, 6.879, 0.376]]}}, "structure_relaxed_by_dft": {"cubic_cell_side_angstrom": 11.497, "positions_angstrom": {"Ca": [[4.186, 9.888, 9.501], [7.152, 6.614, 2.97], [6.645, 0.33, 8.003], [4.754, 4.381, 2.446], [5.006, 1.701, 10.879], [7.078, 3.297, 5.344]], "O": [[8.857, 10.489, 4.832], [7.348, 0.938, 6.042], [4.281, 3.6, 6.694], [0.887, 0.854, 9.561], [6.678, 4.01, 7.502], [6.03, 7.088, 6.891], [3.372, 0.268, 10.26], [4.317, 9.522, 2.876], [4.532, 8.656, 5.437], [1.814, 8.873, 8.963], [3.151, 3.865, 4.365], [8.648, 8.717, 2.815], [0.41, 7.74, 10.946], [11.402, 3.283, 6.749], [7.045, 5.536, 4.931], [10.411, 8.321, 4.813], [9.782, 9.793, 0.509], [8.418, 6.095, 7.141], [5.349, 2.035, 8.62], [7.879, 7.975, 5.182], [11.024, 5.917, 5.952], [0.061, 6.729, 1.84], [4.286, 11.188, 4.899], [8.836, 3.703, 0.124], [5.812, 0.173, 2.736], [10.788, 5.419, 11.149], [1.665, 1.14, 0.579], [11.032, 2.949, 10.387], [4.904, 6.836, 2.628], [5.997, 11.271, 10.205], [2.083, 5.218, 2.515], [7.265, 5.498, 9.342], [5.864, 2.709, 3.582], [1.645, 2.553, 2.66], [10.141, 1.569, 8.242], [8.845, 3.535, 6.862], [9.399, 4.403, 9.078], [0.817, 8.039, 6.64], [4.496, 8.444, 0.559], [1.143, 7.049, 4.218], [6.251, 3.76, 11.075], [1.436, 10.216, 11.095], [5.387, 6.259, 11.046], [3.411, 7.587, 7.502], [10.023, 0.542, 10.626], [1.914, 4.86, 6.47], [6.219, 8.705, 10.226], [2.472, 7.808, 2.091], [3.182, 0.401, 2.599], [8.103, 1.264, 3.589], [10.855, 9.723, 9.565], [2.627, 9.95, 6.666], [4.733, 4.567, 9.156], [7.025, 4.671, 1.906], [7.416, 10.015, 0.703], [4.08, 5.996, 5.52], [3.874, 2.589, 1.209], [5.057, 10.403, 7.423], [9.411, 7.421, 0.612], [7.044, 2.053, 1.282], [9.845, 1.407, 5.604], [7.118, 7.689, 0.997], [0.481, 4.138, 4.358], [8.337, 10.251, 9.743]], "Si": [[1.438, 6.729, 2.655], [2.111, 8.593, 7.387], [4.069, 8.114, 2.131], [7.371, 6.642, 6.048], [8.53, 0.587, 5.028], [8.148, 4.742, 8.052], [5.949, 5.074, 10.12], [1.862, 0.273, 10.738], [1.777, 3.911, 3.45], [0.062, 7.351, 5.389], [6.988, 10.126, 10.66], [9.975, 4.164, 10.559], [7.38, 3.597, 0.794], [4.396, 11.078, 3.271], [2.661, 1.679, 1.735], [10.914, 1.511, 9.678], [3.364, 4.584, 5.818], [8.962, 8.934, 4.411], [5.22, 3.492, 8.02], [5.851, 7.73, 0.006], [0.408, 4.556, 5.931], [8.548, 8.778, 1.135], [6.668, 1.554, 2.82], [4.54, 7.317, 6.334], [9.766, 10.451, 10.536], [4.184, 10.124, 6.111], [10.025, 2.436, 6.868], [0.725, 9.104, 10.168], [10.889, 6.858, 0.367]]}}, "run_times": ["melt and quench on the learned potential PET-MAD-S 1.6 (with VASP's single points, to correct its pressure), 6 runs (99 to 101 atoms): 4,565 to 6,835 s each on 4 vCPUs (AMD EPYC, Intel Xeon).", "r²SCAN+rVV10 relaxation in VASP, 6 runs (99 to 101 atoms): 615 to 2,117 s each on 16 vCPUs (AMD EPYC).", "r²SCAN response to a field in VASP, 4 runs (99 to 101 atoms): 809 to 2,072 s each on 16 vCPUs (AMD EPYC, Intel Xeon).", "r²SCAN+rVV10 force constants in VASP, 4 runs (99 to 101 atoms): 473 to 941 s each on 16 vCPUs (AMD EPYC, Intel Xeon).", "r²SCAN+rVV10 elastic constants in VASP, 6 runs (99 to 101 atoms): 702 to 1,150 s each on 16 vCPUs (AMD EPYC, Intel Xeon).", "HSE06 levels in VASP, 4 runs (99 to 101 atoms): 124 to 231 s each on 16 vCPUs (AMD EPYC).", "r²SCAN optical spectrum in VASP, 4 runs (99 to 101 atoms): 560 to 824 s each on 16 vCPUs (AMD EPYC).", "r²SCAN response to a field in VASP (again, by damped steps, as the Born charges had missed their sum rule) (99 atoms): 1,522 s on 16 vCPUs (AMD EPYC)."]}